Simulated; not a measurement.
{"formula": "V2Ru2SbAs", "space_group": "Pm", "property": "effective masses", "method": {"name": "r²SCAN without spin–orbit coupling or phonons, as the bare bands' conductivity masses, averaged over each edge's carriers at 300 K", "program": "The DFT code and BoltzTraP2 26.3.1", "known_error": "We have no test on the edges of a gap that may lie between d levels, whose masses depend strongly on the functional."}, "notes": ["A carrier's mass is the harmonic mean over directions.", "The distance to the next band is the least at one k-point, among the states within 0.1 eV of the edge.", "Coordinates of k are in the reciprocal axes of the conventional cell."], "caution": "Some of these results are doubtful; see the notes after them.", "structure": {"cell": {"a": 10.185, "b": 4.15, "c": 10.217, "beta": 109.51}, "sites": [["V", "1a", 0, 0, 0], ["V", "1a", 0.242, 0, 0.7532], ["V", "1a", 0.4926, 0, 0.5073], ["V", "1a", 0.7467, 0, 0.2662], ["V", "1b", 0.1206, 0.5, 0.3916], ["V", "1b", 0.3717, 0.5, 0.1315], ["V", "1b", 0.6155, 0.5, 0.877], ["V", "1b", 0.8737, 0.5, 0.6303], ["Ru", "1a", 0.0005, 0, 0.7535], ["Ru", "1a", 0.2406, 0, 0.512], ["Ru", "1a", 0.5038, 0, 0.2649], ["Ru", "1a", 0.7448, 0, 0.0053], ["Ru", "1b", 0.1241, 0.5, 0.1209], ["Ru", "1b", 0.3632, 0.5, 0.8738], ["Ru", "1b", 0.6103, 0.5, 0.6243], ["Ru", "1b", 0.8724, 0.5, 0.393], ["Sb", "1a", 0.2458, 0, 0.2593], ["Sb", "1a", 0.4936, 0, 0.0074], ["Sb", "1a", 0.7453, 0, 0.7536], ["Sb", "1b", 0.8743, 0.5, 0.1364], ["As", "1a", 0.9943, 0, 0.5075], ["As", "1b", 0.1194, 0.5, 0.8762], ["As", "1b", 0.3671, 0.5, 0.6304], ["As", "1b", 0.6212, 0.5, 0.3842]], "relaxed_in": "r²SCAN", "starting_structure": "a calculated one from the Open Quantum Materials Database"}, "values": {"electron_mass_mₑ": 0.57, "electron_masses_by_direction_mₑ": {"at 9° from [101]": 0.55, "at 9° from [10−1]": 0.58, "along b": 0.6}, "electron_density_of_states_mass_mₑ": 0.75, "effective_density_of_conduction_states_at_300_K_per_cm3": 1.6e+19, "conduction_bottom_at": "zone-boundary point k = (0, 0.5, 0)", "distance_to_the_next_conduction_band_eV": 0.03, "hole_mass_mₑ": 0.88, "hole_masses_by_direction_mₑ": {"along b": 0.73, "at 15° from [10−1]": 0.9, "at 15° from [101]": 1.1}, "hole_density_of_states_mass_mₑ": 1.2, "effective_density_of_valence_states_at_300_K_per_cm3": 3.2e+19, "valence_top_at": "zone-boundary point k = (0.5, 0.5, −0.5)", "distance_to_the_next_valence_band_eV": 0.0}, "ground_state": {"method": "r²SCAN", "program": "dft", "energy_above_hull_meV_per_atom": 42, "magnetic_order": "none"}, "notes_on_the_results": {"notes": ["The gap of these bands, 0.35 eV, is well under HSE06's with spin–orbit coupling, 1.06, but HSE06 can overstate the gaps of such compounds, so either may be the nearer.", "The remaining notes are on the crystal's structure and ground state.", "In r²SCAN, a gap as narrow as this crystal's is often half the real one, or less."]}, "run_times": {"this_property": ["r²SCAN single point with band energies, 6 runs (24 atoms, 60 k-points): from 20 s (bands at 36 k-points) to 3.1 min (bands at 257 k-points) on 16 vCPUs, summing to 10 min.", "BoltzTraP2, band interpolation and Boltzmann transport (24 atoms, 14 bands, 561 irreducible k-points): 22 s on 4 vCPUs (AMD EPYC).", "Together these used 2.8 vCPU-hours."]}}